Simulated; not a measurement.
{"formula": "Cs3ReO5", "space_group": "Cmcm", "property": "electronic permittivity and Born charges", "method": {"name": "HSE06 perturbation theory, with the ions held, on the structure from r²SCAN", "program": "dft", "known_error": "In our tests of HSE06 on 19 crystals without moments, the electronic permittivity was typically 2% from the measured one, and at worst 35% too low."}, "notes": ["The indices and the reflectance, at normal incidence, hold well below the gap and above the vibrations, and the polarisability is by Clausius and Mossotti's relation. A single permittivity is a mean over directions, and the single index and the reflectance follow from the mean electronic permittivity. The principal indices are listed lowest first, and the birefringence is their spread.", "Tensors have x along a and y in the plane of a and b, and a Born tensor is that of the atom at its site's listed position, with a row for each direction of the field. An element's sites are numbered in the structure's order.", "The structure's stability wasn't tested in HSE06.", "The values leave out spin–orbit coupling.", "The remaining notes are on the crystal's structure and ground state.", "The gap in r²SCAN is typically 20 to 30% too narrow, by our tests."], "values": {"electronic_permittivity": 3.02, "refractive_index": 1.74, "principal_refractive_indices": [1.695, 1.716, 1.804], "birefringence": 0.109, "reflectance_below_the_gap": 0.073, "electronic_polarisability_Å3_per_formula_unit": 18.8, "electronic_permittivity_tensor": [[3.25, 0, 0], [0, 2.87, 0], [0, 0, 2.95]], "born_charges_e": [{"site": "Cs1", "mean": 1.56, "tensor": [[1.67, 0, 0], [0, 1.46, 0], [0, 0, 1.56]]}, {"site": "Cs2", "mean": 1.37, "tensor": [[1.38, 0, 0], [0, 1.33, 0.12], [0, 0, 1.41]]}, {"site": "Re", "mean": 5.11, "tensor": [[6.69, 0, 0], [0, 4.09, 0], [0, 0, 4.53]]}, {"site": "O1", "mean": -1.7, "tensor": [[-1.2, 0, 0], [0, -3.13, 0], [0, 0, -0.77]]}, {"site": "O2", "mean": -1.77, "tensor": [[-1.23, 0, 0], [0, -1.29, -0.97], [0, -1.07, -2.77]]}, {"site": "O3", "mean": -2.09, "tensor": [[-3.74, 0, 0], [0, -1.25, 0], [0, 0, -1.3]]}]}, "structure": {"cell": {"a": 9.739, "b": 8.764, "c": 9.137}, "sites": [["Cs", "4c", 0, 0.1986, 0.25], ["Cs", "8e", 0.2684, 0, 0], ["Re", "4c", 0, 0.7442, 0.25], ["O", "4c", 0, 0.5395, 0.25], ["O", "8f", 0, 0.1587, 0.5772], ["O", "8g", 0.1901, 0.7498, 0.25]], "relaxed_in": "r²SCAN", "starting_structure": "a calculated one from the Materials Cloud three-dimensional crystals database, as copied in the data set Massive Atomic Diversity"}, "ground_state": {"method": "r²SCAN", "program": "dft", "energy_above_hull_meV_per_atom": 0, "magnetic_order": "none"}, "run_times": {"this_property": ["HSE06 single point (18 atoms, 8 k-points): 14 s on 16 vCPUs (AMD EPYC).", "HSE06 DFPT permittivity and Born charges with their ground state (18 atoms, 8 k-points): 5.3 min on 16 vCPUs (AMD EPYC).", "Together these used 89 vCPU-minutes."]}}